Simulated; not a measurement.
{"formula": "Hf2IrGe", "space_group": "P2_1/m", "property": "electric field gradients and quadrupole couplings", "method": {"name": "r²SCAN", "program": "dft", "known_error": "These runs use's own PAW data, which differ from the ground state's."}, "notes": ["The gradients are for atoms at rest. Vzz is the tensor's principal value of largest size. A coupling is the size of eQVzz/h, for the isotope's tabulated quadrupole moment Q (Stone, IAEA, INDC(NDS)-0833, 2021). A site's number counts its element's sites in the structure's order.", "Spin–orbit coupling is left out, which can move the gradients at and beside Hf and Ir. In our tests it moved some heavy elements' by next to nothing, and Bi's in Bi₂Se₃ by over half."], "caution": "Some of these results are doubtful; see the notes after them.", "values": {"sites": {"Hf1": {"Vzz_1e21_V_per_m2": 5.71, "asymmetry": 0.47, "isotope": "177Hf", "quadrupole_coupling_size_MHz": 465, "highest_NQR_line_MHz": 97.4}, "Hf2": {"Vzz_1e21_V_per_m2": -10.7, "asymmetry": 0.5, "isotope": "177Hf", "quadrupole_coupling_size_MHz": 869, "highest_NQR_line_MHz": 181}, "Ir": {"Vzz_1e21_V_per_m2": 5.11, "asymmetry": 0.0, "Vzz_axis": "at 74° to its shortest bond (to Ge)", "isotope": "191Ir", "quadrupole_coupling_size_MHz": 101, "highest_NQR_line_MHz": 50.4}, "Ge": {"Vzz_1e21_V_per_m2": -4.19, "asymmetry": 0.96, "isotope": "73Ge", "quadrupole_coupling_size_MHz": 19.8, "highest_NQR_line_MHz": 3.05}}}, "structure": {"cell": {"a": 5.373, "b": 3.982, "c": 7.472, "beta": 110.23}, "sites": [["Hf", "2e", 0.1831, 0.25, 0.4125], ["Hf", "2e", 0.7372, 0.25, 0.9391], ["Ir", "2e", 0.1287, 0.25, 0.7887], ["Ge", "2e", 0.6097, 0.25, 0.2934]], "relaxed_in": "r²SCAN", "starting_structure": "a calculated one from the Alexandria database"}, "ground_state": {"method": "r²SCAN", "program": "dft", "energy_above_hull_meV_per_atom": 24, "magnetic_order": "none"}, "notes_on_the_results": {"notes": ["By Löwdin's projections in the DFT code, Ir's d orbitals hold 7.93 electrons, and dxy + dx²−y² − (dxz + dyz)/2 − dz² is −0.07, with z along the axis of Vzz. These counts move charge from anions to cations, so they compare only between sites with like neighbours, and to about 0.03 electron. A positive imbalance makes Vzz more positive, but uneven p orbitals, which aren't counted, often outweigh it.", "The gradient at Ir is less sure than the known error says.", "At Hf1, Hf2 and Ge, a coarser mesh of k-points may change the gradient by up to a quarter, or by 0.04 × 10²¹ V/m² where it is small.", "Where the asymmetry is near 1, Vzz's sign and axis say little.", "The remaining notes are on the crystal's structure and ground state.", "The crystal lies 24 meV per atom above another structure of this formula, one from our own calculations in space group Pmmn."]}, "run_times": {"this_property": ["r²SCAN single point with electric field gradients (8 atoms, 2,640 k-points): 39 s on 16 vCPUs (Intel Xeon).", "r²SCAN single point with electric field gradients on a coarser k-mesh as a check (8 atoms, 1,260 k-points): 1.7 min on 4 vCPUs (Intel Xeon).", "r²SCAN single point (8 atoms, 616 k-points): 20 s on 16 vCPUs (AMD EPYC).", "Together these used 23 vCPU-minutes."]}}